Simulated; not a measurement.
{"formula": "NaAgO", "space_group": "I4/mmm", "property": "phonon spectrum", "method": {"name": "harmonic phonons by finite displacements in r²SCAN", "program": "The DFT code for the forces and phonopy 4.13 for the interpolation, with our own scripts for the force constants and sums", "known_error": "In our tests of r²SCAN on insulators without moments, the highest optical frequency at Γ, without any longitudinal shift, was typically 1.3% from the measured one (91 crystals) and the entropy at 298 K 1.2% (62), with nine in ten within about 6 and 4%, but one soft polar mode was 30% too low."}, "notes": ["The force constants are from frozen waves at 4 distinct wavevectors, on a superlattice that is at least 9 Å across.", "The LO–TO splitting is from Born charges and ε∞ found by perturbation theory with r²SCAN.", "The optical frequencies at Γ are without the shift of the longitudinal modes.", "On a superlattice under 10 Å across the displacements may be off by 5% or more, since it has few of the long waves on which they rest.", "The sums over the modes are given whether or not the crystal survives to each temperature, and leave out anharmonicity and thermal expansion.", "An instability between the calculated wavevectors could be missed, as could a weak one to a uniform strain.", "The Debye temperature is that of a Debye spectrum with the same mean frequency, and can lie far from the usual one, which rests on the sound waves.", "The dispersion's lines are in the reciprocal axes of the conventional cell, and run from Γ up to the wave that doubles the primitive cell. A point with * is interpolated, which is least sure for the lowest branches, and can make a real mode imaginary. At ζ = 0 the longitudinal modes have their shift for that direction. On a superlattice under 10 Å across, a low mode with * can be off by half or more, as one was in our test of HfVGe.", "Wavevectors q are in the reciprocal axes of the conventional cell. After ≡ comes the shortest equivalent one.", "The remaining notes are on the crystal's structure and ground state.", "r²SCAN puts Cu's and Ag's filled d levels too high, so such a compound's gap is typically 0.8 to 1.5 eV too narrow, and can close."], "structure": {"cell": {"a": 9.426, "c": 4.6}, "sites": [["Na", "8i", 0.3405, 0, 0], ["Ag", "8h", 0.3421, 0.3421, 0], ["O", "8j", 0.1903, 0.5, 0]], "relaxed_in": "r²SCAN", "starting_structure": "a measured one from the Crystallography Open Database"}, "values": {"has_imaginary_modes": false, "highest_frequency_cm-1": 558, "optical_frequencies_at_gamma_cm-1": [59, 59, 64, 71, 85, 94, 101, 110, 110, 153, 170, 171, 171, 171, 171, 199, 209, 209, 211, 212, 232, 344, 347, 347, 352, 446, 446, 469, 475, 493, 496, 496, 513], "highest_longitudinal_frequency_at_gamma_cm-1": 551, "frequencies_at_zone_boundary_cm-1": {"q = (1/2, 1/2, 0)": [33, 44, 51, 52, 68, 69, 70, 83, 100, 112, 120, 134, 137, 146, 160, 164, 166, 185, 196, 204, 210, 211, 225, 230, 335, 339, 355, 359, 424, 466, 477, 479, 494, 497, 506, 558], "q = (1/2, 0, 1/2)": [49, 58, 61, 68, 68, 70, 81, 92, 101, 112, 126, 128, 158, 159, 184, 187, 187, 190, 194, 195, 258, 263, 265, 267, 293, 304, 323, 331, 443, 452, 453, 477, 483, 506, 513, 522], "q = (0, 0, 1) ≡ (1, 0, 0)": [61, 61, 64, 65, 66, 66, 78, 79, 103, 105, 134, 134, 137, 150, 150, 164, 170, 170, 190, 201, 201, 204, 229, 234, 327, 347, 347, 367, 424, 460, 460, 466, 492, 527, 527, 556]}, "dispersion_cm-1": {"(ζ, 0, 0)": {"ζ = 0": [0, 0, 0, 59, 59, 64, 71, 85, 94, 101, 110, 110, 153, 170, 171, 171, 171, 173, 199, 209, 211, 212, 224, 232, 344, 347, 347, 352, 446, 450, 469, 475, 493, 496, 513, 551], "ζ = 1/2*": [31, 46, 62, 62, 63, 66, 81, 83, 94, 106, 122, 122, 123, 163, 166, 168, 170, 171, 198, 204, 210, 212, 226, 230, 333, 347, 347, 362, 430, 452, 464, 485, 489, 513, 513, 555], "ζ = 1": [61, 61, 64, 65, 66, 66, 78, 79, 103, 105, 134, 134, 137, 150, 150, 164, 170, 170, 190, 201, 201, 204, 229, 234, 327, 347, 347, 367, 424, 460, 460, 466, 492, 527, 527, 556]}, "(ζ, ζ, 0)": {"ζ = 0": [0, 0, 0, 59, 59, 64, 71, 85, 94, 101, 110, 110, 153, 170, 171, 171, 171, 173, 199, 209, 211, 212, 224, 232, 344, 347, 347, 352, 446, 450, 469, 475, 493, 496, 513, 551], "ζ = 1/4*": [20, 23, 53, 56, 64, 66, 68, 84, 100, 100, 116, 118, 141, 158, 166, 170, 170, 180, 198, 210, 211, 214, 220, 231, 338, 342, 352, 357, 432, 455, 477, 478, 496, 499, 504, 555], "ζ = 1/2": [33, 44, 51, 52, 68, 69, 70, 83, 100, 112, 120, 134, 137, 146, 160, 164, 166, 185, 196, 204, 210, 211, 225, 230, 335, 339, 355, 359, 424, 466, 477, 479, 494, 497, 506, 558]}, "(0, 0, ζ)": {"ζ = 0": [0, 0, 0, 59, 59, 64, 71, 85, 94, 101, 110, 110, 157, 170, 171, 171, 171, 171, 199, 209, 209, 211, 212, 232, 344, 347, 347, 390, 446, 446, 469, 475, 493, 496, 496, 513], "ζ = 1/2*": [50, 50, 62, 66, 68, 68, 81, 94, 103, 122, 122, 123, 158, 158, 186, 187, 188, 188, 193, 195, 255, 265, 265, 271, 300, 304, 304, 342, 448, 448, 450, 482, 489, 506, 506, 522], "ζ = 1": [61, 61, 64, 65, 66, 66, 78, 79, 103, 105, 134, 134, 137, 150, 150, 164, 170, 170, 190, 201, 201, 204, 229, 234, 327, 347, 347, 367, 424, 460, 460, 466, 492, 527, 527, 556]}}, "density_of_states": {"bin_width_cm-1": 40, "percent_of_modes": [1, 17, 11, 9, 16, 9, 4, 3, 8, 1, 2, 8, 9, 3]}, "mean_frequency_cm-1": 237, "mean_frequency_by_element_cm-1": {"Na": 206, "Ag": 112, "O": 394}, "debye_temperature_of_the_mean_frequency_K": 455, "widest_gap_cm-1": 33, "branch_groups": [{"branches": 28, "range_cm-1": [0, 390], "kinetic_energy_percent": {"Na": 43, "Ag": 40, "O": 17}}, {"branches": 8, "range_cm-1": [423, 558], "kinetic_energy_percent": {"O": 91}}], "zero_point_energy_meV_per_atom": 44.1, "vibrational_free_energy_meV_per_atom": {"50 K": 44, "100 K": 40, "200 K": 23, "298 K": -3, "600 K": -123, "1000 K": -340}, "vibrational_entropy_J_per_K_mol_atoms": {"50 K": 3.7, "100 K": 10.3, "200 K": 21.3, "298 K": 29.5, "600 K": 45.6, "1000 K": 58.1}, "isochoric_heat_capacity_J_per_K_mol_atoms": {"50 K": 6.5, "100 K": 12.6, "200 K": 19.1, "298 K": 21.7, "600 K": 24.0, "1000 K": 24.6}, "isochoric_specific_heat_at_298_K_J_per_g_K": 0.444, "mean_on_site_force_constant_N_per_m": {"Na": 63, "Ag": 147, "O": 162}, "rms_displacement_along_one_axis_at_298_K_Å": {"Na": 0.115, "Ag": 0.116, "O": 0.105}, "rms_displacement_along_one_axis_at_0_K_Å": {"Na": 0.064, "Ag": 0.045, "O": 0.059}, "rms_displacement_by_axis_at_298_K_Å": {"Na": {"c": 0.106, "perpendicular to c": 0.12}, "Ag": {"c": 0.129, "perpendicular to c": 0.108}, "O": {"c": 0.114, "perpendicular to c": 0.1}}}, "ground_state": {"method": "r²SCAN", "program": "dft", "energy_above_hull_meV_per_atom": 0, "magnetic_order": "none"}, "notes_on_the_results": {"notes": ["The zone's boundary is listed only where a wave doubles the cell. The softest mode there has 67% of its kinetic energy on Ag, 19% on Na and 15% on O, and moves the atoms mostly along c. Ag moves furthest."]}, "run_times": {"this_property": ["r²SCAN single point, 7 runs (12 atoms, 128 k-points): 29 to 37 s each on 4 vCPUs (AMD EPYC), summing to 4.1 min.", "r²SCAN single point, 19 runs (24 atoms, 64 k-points): 16 to 23 s each on 16 vCPUs (AMD EPYC), summing to 6.2 min.", "r²SCAN DFPT permittivity and Born charges with their ground state (12 atoms, 81 k-points, further k-points of its own for the field's response): 12 s on 16 vCPUs (AMD EPYC).", "phonopy, phonon spectrum and thermal properties from given force constants (12 atoms): 3 s on 4 vCPUs (AMD EPYC).", "phonopy, phonon density of states from given force constants (12 atoms): 2 s on 4 vCPUs (AMD EPYC).", "phonopy, phonon dispersion from given force constants (12 atoms): 2 s on 4 vCPUs (AMD EPYC).", "Together these used 2.0 vCPU-hours."]}}